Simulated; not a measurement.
{"formula": "Y2VO4(PO4)", "space_group": "I-4m2", "property": "lattice thermal conductivity", "of": {"temperature_K": 600}, "method": {"name": "the phonons' Boltzmann equation with three-phonon, four-phonon and isotope scattering, and wave-like tunnelling between branches, on forces from r²SCAN", "program": "The DFT code, phono3py 4.13 and FourPhonon 1.3, with our own scripts for the force constants", "known_error": "In our test of r²SCAN near 300 K on 44 crystals that are bonded in three dimensions, it lay typically 13% above single crystals' measured values and 50% above polycrystals', and one in ten was off by a factor of 2."}, "notes": ["The crystal is taken as perfectly ordered, and any mixing of its elements on one kind of site, as in a solid solution, would usually lower the conductivity, and greatly if their masses differ widely.", "The conductivity is a mean over directions, for the perfect lattice as it is at 0 K, whether or not that survives to this temperature.", "The force constants were fitted to the forces in 118 randomly displaced supercells, with Born charges found by perturbation theory with r²SCAN.", "The strongest bonds set the cubic forces' share, which says little of a loosely held atom.", "The carriers' medians are weighted by the heat that each mode carries, and that of the free path needn't be the product of the other two. These medians follow whichever modes still carry the heat, so more scattering can raise them.", "Branches are counted from the lowest at each wavevector.", "The phonons' mesh has 686 wavevectors, and a listed mode's share of the heat is that of all its equivalent wavevectors together. The modes nearest Γ also stand for the longer waves that the mesh misses, so their shares, and those of the lowest frequencies, depend on the mesh.", "Tunnelling between branches is in the conductivity, and is left out of the shares of the heat and of the medians.", "An element's sites are numbered in the order in which the structure lists them.", "Wavevectors q are in the reciprocal axes of the conventional cell.", "The remaining notes are on the crystal's structure and ground state.", "In our tests on thirteen oxides of pentavalent V, the gap in r²SCAN was from 13% narrower than the measured one to 30% wider, and more often wider."], "values": {"conductivity_W_per_m_K": 4.5, "conductivity_by_axis_W_per_m_K": {"a": 4.0, "b": 4.0, "c": 5.7}, "isotopically_pure_conductivity_W_per_m_K": 4.5, "conductivity_in_100_nm_grains_W_per_m_K": 3.7, "conductivity_by_axis_within_one_100_nm_grain_W_per_m_K": {"a": 3.2, "b": 3.2, "c": 4.6}, "frequency_below_which_heat_is_carried_in_100_nm_grains_cm-1": {"50%": 89, "90%": 210}, "percent_of_heat_by_the_lowest_three_branches_in_100_nm_grains": 72, "lattice_thermal_diffusivity_mm2_per_s": 1.6, "isochoric_heat_capacity_MJ_per_m3_K": 2.9, "heat_carriers": {"median_free_path_nm": 14, "median_speed_km_per_s": 3.6, "median_lifetime_ps": 3.5, "percent_of_heat_capacity_that_carries_half_the_heat": 1.2}, "frequency_below_which_heat_is_carried_cm-1": {"50%": 80, "90%": 194}, "percent_of_heat_by_frequency_cm-1": {"0 to 50": 21, "50 to 100": 46, "100 to 150": 16, "150 to 200": 8, "200 to 250": 4, "250 to 300": 1, "over 300": 4}, "percent_of_heat_by_branch": {"1": 36, "2": 25, "3": 17, "4": 2, "5": 3, "6": 3, "7 to 36": 14}, "modes_that_carry_the_most_heat": [{"branch": 3, "at": "q = (1/7, 0, 1/7)", "equivalent_wavevectors": 8, "frequency_cm-1": 80, "speed_km_per_s": 7.8, "lifetime_ps": 4.9, "percent_of_heat": 3.9}, {"branch": 2, "at": "q = (1/7, 0, 0)", "equivalent_wavevectors": 4, "frequency_cm-1": 25, "speed_km_per_s": 3.7, "lifetime_ps": 41, "percent_of_heat": 3.8}, {"branch": 1, "at": "q = (1/7, 0, 1/7)", "equivalent_wavevectors": 8, "frequency_cm-1": 31, "speed_km_per_s": 3.3, "lifetime_ps": 24, "percent_of_heat": 3.5}, {"branch": 1, "at": "q = (1/7, 0, 0)", "equivalent_wavevectors": 4, "frequency_cm-1": 14, "speed_km_per_s": 2.0, "lifetime_ps": 120, "percent_of_heat": 3.4}, {"branch": 3, "at": "q = (1/7, 1/7, 1/7)", "equivalent_wavevectors": 8, "frequency_cm-1": 87, "speed_km_per_s": 7.3, "lifetime_ps": 4.1, "percent_of_heat": 2.5}, {"branch": 3, "at": "q = (0, 0, 1/7)", "equivalent_wavevectors": 2, "frequency_cm-1": 70, "speed_km_per_s": 8.8, "lifetime_ps": 7.0, "percent_of_heat": 2.2}, {"branch": 3, "at": "q = (1/7, 0, 0)", "equivalent_wavevectors": 4, "frequency_cm-1": 52, "speed_km_per_s": 7.4, "lifetime_ps": 5.7, "percent_of_heat": 2.1}, {"branch": 1, "at": "q = (2/7, 1/7, 1/7)", "equivalent_wavevectors": 16, "frequency_cm-1": 59, "speed_km_per_s": 4.6, "lifetime_ps": 4.9, "percent_of_heat": 1.9}], "heat_capacity_weighted_anharmonic_linewidth_percent_of_frequency": 2.9, "cubic_forces_at_classical_thermal_displacements_percent_of_harmonic": 19, "four_phonon_percent_of_heat_carrying_phonons_scattering": 11, "tunnelling_percent_of_conductivity": 12}, "structure": {"cell": {"a": 7.03, "c": 6.154}, "sites": [["Y", "2a", 0, 0, 0], ["Y", "2c", 0, 0.5, 0.25], ["V", "2b", 0, 0, 0.5], ["P", "2d", 0, 0.5, 0.75], ["O", "8i", 0.1846, 0, 0.6786], ["O", "8i", 0.3275, 0, 0.0938]], "relaxed_in": "r²SCAN", "starting_structure": "a calculated one, made by putting other elements into a structure from the Materials Project or the Crystallography Open Database and relaxing it with the learned potential PET-OMat"}, "ground_state": {"method": "r²SCAN", "program": "dft", "energy_above_hull_meV_per_atom": 6, "magnetic_order": "none"}, "notes_on_the_results": {"notes": ["The conductivity would be 16% higher without four-phonon scattering, and 1% higher in the relaxation-time approximation.", "Our own correction for the longest sound waves, which phono3py's mesh samples poorly, gives 11% of the conductivity.", "The grains' walls are taken to scatter every phonon. The conductivity in grains includes 0.54 W/(m K) of tunnelling, which was calculated again with the walls' scattering added to the modes' widths. The values by axis within one grain include tunnelling.", "Tunnelling isn't calculated again for the mean values without four-phonon scattering and with one isotope of each element, but is held at 0.54 W/(m K).", "By the fitted force constants, the lowest optical mode at Γ is 98 cm⁻¹, moving the atoms mostly perpendicular to c, with 100% of its kinetic energy on O (66% on O1 and 34% on O2); and the lowest mode of the waves that double the cell, at the zone-boundary point q = (0, 0, 1), is 64 cm⁻¹, moving the atoms mostly perpendicular to c, with 54% of its kinetic energy on Y (28% on Y2 and 25% on Y1), 26% on O (15% on O1 and 11% on O2) and 14% on V. A mode can be low because its atoms are heavy, so these shares needn't show which atom is held most loosely.", "A separate calculation of its harmonic spectrum, by frozen waves, found no imaginary mode at its own wavevectors."]}, "run_times": {"this_property": ["Drawing of randomly displaced supercells: 2 s on 4 vCPUs (Intel Xeon).", "r²SCAN single point, 62 runs: from 13 s (48 atoms, 4 k-points) to 24 s (48 atoms, 2×2×2 k-mesh) on 4 vCPUs (AMD EPYC), summing to 21 min.", "r²SCAN single point, 60 runs: from 8 s (60 atoms, 6 k-points) to 15 s (60 atoms, 9 k-points) on 16 vCPUs (AMD EPYC), summing to 11 min.", "r²SCAN DFPT permittivity and Born charges with their ground state (12 atoms, 4×4×4 k-mesh, further k-points of its own for the field's response): 16 s on 4 vCPUs (AMD EPYC).", "phono3py and FourPhonon, phonon Boltzmann transport with three-phonon scattering and randomly sampled four-phonon processes, after a fit of force constants to given forces (12 atoms, 686 three-phonon q-points): 3.3 min on 16 vCPUs (AMD EPYC).", "Together these used 5.1 vCPU-hours."]}}